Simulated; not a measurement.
{"kind": "the pinning of a ferroelectric domain wall by a point defect", "material": "AlN", "phase": "wurtzite (P6₃mc), whose non-polar parent has flat hexagonal layers. That phase is assumed, and needn't be the stable one, nor switch in practice", "condition": "on its own relaxed lattice", "wall": "180° wall on (11-20), the armchair inversion boundary", "defect": "B in place of Al paired with Sc in place of Al, neutral", "site": "at (0.333, 0.667, 0) and (−0.667, −0.333, 0) of the non-polar parent's cell", "method": "Plane-wave PAW DFT at 0 K, with no applied field and no zero-point energy, in our DFT code, whose builds are named with the runs below. The main method is r²SCAN+rVV10, on whose forces the structures were relaxed. The periodic cell has 240 sites and two walls, and is 23 Å long. Its vectors are held at the clean cell's, midway through a step. The defect repeats every 9.9 Å along the wall, one to 107 Å², and every energy is for that area. One wall was put at 6 places, 1.6 Å apart. At each, the defect began on its own site, wherever the switching had carried that, and its diffusion wasn't searched. Deep in a domain the defect lies 7.0 Å or more from either wall. Each time DFT relaxed it, the learned potential PET-MAD then relaxed 11 shaken copies, and DFT tried the lowest other forms that it found, and those from the wall's other places, if any. A wall's stated distance leaves out any slide or lean of under a fifth of a step. At its lowest place, the host's moves and any empty site count from a clean cell whose wall lies only about there, which can shift them by 0.1 Å or more. A climbing elastic band joins each place to the next. It began on the clean wall's path, and on another too where PET-MAD found a lower one from other orders of the moving rows. The wall was held flat, so that all the rows of atoms in one plane reverse together, and PET-MAD proposed the band's steps. A wall that moves row by row meets lower barriers. The values in r²SCAN, PBEsol, LDA and HSE06 are single points on the main method's structures, stretched to each one's own lattice, which tend to agree better than separate relaxations would. Our DFT code's energies are on a shifted 2×2×1 k-mesh, at a cutoff of 540 eV (510 in HSE06). Its search for lower electronic states was on for each of those points, which were closed shells, without spin.", "numerical_checks": "For 55 cases in AlN, GaN and ZnO, a cell of 1.5 or 2 times the area, with longer columns, changed 54 bindings by 0.012 eV on average (7% of their mean size, and 0.15 eV at most, though some under 0.04 eV rose by half or more), and one by 0.22 eV, or 46% (GaN's N vacancy with a charge of +3, which took another form in the wider cell). But the barrier through the defect, less the clean wall's, fell in 46 of the 47 that have one, on average by about 100% of its mean size, and in nine enough to change its sign. For three defects in PbTiO₃, at 2.25 times the area, those two changes were 27% and 87%. For six at HfO₂'s Pbca wall, at twice the area, they were 7% and 104%, and for a charged vacancy the second changed sign. At another of HfO₂'s (010) walls three bindings fell by 8 to 38%, most for a charged vacancy that had held the wall partway through a step. So barriers, and such bindings, hold only for the cell that is named. Other walls of fluorites, and the niobates, hadn't been compared so. In 16 cases VASP's bindings on the same structures differed by 4% on average. Three times as many shaken copies changed none of 15 defects in AlN, HfO₂ and PbTiO₃ by over 1 meV, but shakes can miss a lower form altogether. Only fluorites can have had such starts, and the method says if they did. ", "series": ["The 180° wall on (11-20), the armchair inversion boundary, in AlN, on its own relaxed lattice, with a defect at (0.333, 0.667, 0) and (−0.667, −0.333, 0) of the non-polar parent's cell, in a supercell of 240 sites, changing the defect"], "lab_check": "No measured barrier or binding energy was found, nor any directly measured wall energy, so those are unchecked. The main method met five of six marks on walls' structure and gap, which were set beforehand. At GaN's (10-10) wall one domain's Ga layers lie 7.5 pm along c from the other's N layers, against a measured 8 ± 1 (7% less), and the wall expands by 4.7 pm, against 0 ± 4, which is the miss (1.7% of the planes' spacing; Labat et al., doi:10.1021/acsnano.5b03857). That plane is lower than (11-20), as is seen. The gap there is unchanged within 0.4%, where luminescence suggests a fall of 0.55% (arXiv:1607.04036). That met its mark only barely, so small changes of a gap shouldn't be trusted. In GaN with 31% Sc, the steps between facing columns are 2% larger for the metals, and 15% smaller for N, than those imaged in a film that its authors modelled at that share (arXiv:2312.08645).", "frame": "The wall lies in the xy plane, with the domain A above it and B below, and a step moves it upwards, so that B grows. From the non-polar parent, A's cations are shifted against its anions towards +x, and B's towards −x, and at a 90° wall both towards +z as well. A row is a line of atoms along x.", "meanings": "The binding energy is how far the lowest of the wall's places lies below the defect deep in the domain that it prefers. It's about zero or negative for a defect that repels the wall. The highest climb is the largest rise from any place to a later one as the wall passes, where steps beyond those calculated are taken to have the clean barrier.", "binding_energy_eV": {"r²SCAN+rVV10": 0.25, "r²SCAN": 0.256, "PBEsol": 0.233, "LDA": 0.231, "HSE06": 0.254}, "energy_deep_in_B_less_that_deep_in_A_eV": {"r²SCAN+rVV10": 0.0, "r²SCAN": 0.0, "PBEsol": 0.0, "LDA": 0.0, "HSE06": 0.0}, "clean_wall's_barrier_eV": {"r²SCAN+rVV10": 2.042, "r²SCAN": 2.048, "PBEsol": 1.873, "LDA": 1.946, "HSE06": 2.017}, "highest_climb_to_pass_the_defect_upwards_and_downwards_eV": {"r²SCAN+rVV10": [2.292, 2.292], "r²SCAN": [2.304, 2.304], "PBEsol": [2.106, 2.106], "LDA": [2.177, 2.177], "HSE06": [2.271, 2.271]}, "agreement": "The methods agree on the sign of the defect's binding energy to the wall, and span 10% of the largest value. The methods agree on the sign of the highest climb to pass the defect, in the harder direction, less the clean wall's barrier, and span 10% of the largest value.", "as_the_wall_passes": {"states": ["defect deep in A", "wall 3.9 Å below the pair's middle", "top of band 1", "wall 2.3 Å below the pair's middle", "top of band 2", "wall 0.8 Å below the pair's middle", "top of band 3", "wall 0.8 Å above the pair's middle", "top of band 4", "wall 2.3 Å above the pair's middle", "top of band 5", "wall 3.9 Å above the pair's middle", "defect deep in B"], "energies_eV": {"r²SCAN+rVV10": [0.0, 0.034, 2.001, -0.067, 1.608, -0.188, 1.721, -0.244, 1.769, -0.25, 1.839, -0.057, 0.0], "r²SCAN": [0.0, 0.033, 2.012, -0.059, 1.63, -0.178, 1.736, -0.25, 1.759, -0.256, 1.841, -0.055, 0.0], "PBEsol": [0.0, 0.025, 1.816, -0.086, 1.431, -0.208, 1.533, -0.233, 1.642, -0.228, 1.684, -0.063, 0.0], "LDA": [0.0, 0.027, 1.883, -0.092, 1.481, -0.217, 1.592, -0.231, 1.719, -0.227, 1.756, -0.064, 0.0], "HSE06": [0.0, 0.029, 1.973, -0.071, 1.583, -0.194, 1.687, -0.254, 1.741, -0.254, 1.813, -0.06, 0.0]}}, "in_r²SCAN+rVV10": {"clean_wall_energy_mJ_per_m2": 299, "single_domain": {"lattice_Å": {"a": 3.104, "c": 4.973}, "change_of_polarisation_as_the_wall_passes_by_Berry_phases_µC_per_cm2": 269.7}, "deep_in_A": {"B in place of Al": {"distances_to_the_nearest_counter_ions_Å": [1.62, 1.66, 1.68, 1.72, 3.14], "Bader_charge": 2.19}, "Sc in place of Al": {"distances_to_the_nearest_counter_ions_Å": [2.03, 2.05, 2.07, 2.08, 2.93], "Bader_charge": 1.88}, "from_the_first_part_to_the_second_Å": [-0.09, 0.04, -3.08], "furthest_move_of_a_host_atom": "N, by 0.34 Å"}, "deep_in_B": {"B in place of Al": {"distances_to_the_nearest_counter_ions_Å": [1.62, 1.66, 1.68, 1.72, 3.14], "Bader_charge": 2.19}, "Sc in place of Al": {"distances_to_the_nearest_counter_ions_Å": [2.03, 2.05, 2.07, 2.08, 2.92], "Bader_charge": 1.88}, "from_the_first_part_to_the_second_Å": [0.09, 0.04, -3.08], "furthest_move_of_a_host_atom": "N, by 0.34 Å"}, "at_the_lowest_of_the_wall's_places": {"B in place of Al": {"distances_to_the_nearest_counter_ions_Å": [1.61, 1.66, 1.66, 1.67, 3.18], "Bader_charge": 2.21}, "Sc in place of Al": {"distances_to_the_nearest_counter_ions_Å": [2.03, 2.05, 2.07, 2.09, 2.92], "Bader_charge": 1.88}, "from_the_first_part_to_the_second_Å": [0.13, 0.0, -3.05], "furthest_move_of_a_host_atom": "N, by 0.36 Å"}}, "from_the_last_filled_level_to_the_first_empty_one_on_the_k-mesh_deep_in_A_deep_in_B_and_at_the_lowest_place_eV": {"r²SCAN+rVV10": [5.13, 5.13, 5.09], "HSE06": [6.07, 6.07, 6.04], "with_the_walls_and_no_defect": {"r²SCAN+rVV10": 5.43, "HSE06": 6.19}}, "structure_in_r²SCAN+rVV10": {"about": "The atoms within 3.9 Å of the first-named part of the defect at the lowest of the wall's places, in Å from it.", "atoms": ["B 0.000 0.000 0.000", "N 0.619 -0.865 -1.212", "N -1.662 0.032 -0.079", "N 0.555 1.569 -0.021", "N 0.196 -0.793 1.458", "Al -1.698 -0.881 1.561", "Al -2.348 1.770 -0.041", "Al -2.419 -0.885 -1.551", "Al 2.498 1.717 -0.037", "Al 2.513 -0.894 -1.454", "Al 0.042 -2.662 -1.474", "Sc 0.130 0.004 -3.046", "Al 0.048 2.675 -1.528", "Al 0.740 -2.603 1.562", "Al 0.756 0.026 3.070", "Al 0.690 2.655 1.582", "N 3.183 0.023 -0.009", "N -1.841 -2.674 -1.561", "N 0.150 1.795 3.138", "N -1.836 2.704 -1.576", "N 0.641 -3.616 -0.007", "N -1.937 0.013 -3.125", "Al 3.245 -0.905 1.606", "N 0.689 1.950 -3.119", "N -2.298 -2.647 1.578", "N -2.318 0.012 3.102", "N -2.296 2.700 1.596"]}, "run_times": ["r²SCAN+rVV10 relaxation of the unit cell in our DFT code, with starts or steps proposed by the learned potential PET-MAD, and its Berry phases (4 atoms): 26 s on 8 vCPUs (AMD EPYC).", "r²SCAN+rVV10 relaxations and elastic bands of a clean wall in our DFT code, with starts or steps proposed by the learned potential PET-MAD (60 atoms): 322 s on 8 vCPUs (AMD EPYC).", "r²SCAN+rVV10 single points in our DFT code, with a search for lower electronic states (60 atoms): 61 s on 8 vCPUs (AMD EPYC).", "r²SCAN+rVV10 relaxations and elastic bands of the clean wall in the defect's cell, in our DFT code, with starts or steps proposed by the learned potential PET-MAD (240 atoms): 3,493 s on 16 vCPUs (AMD EPYC).", "r²SCAN+rVV10 relaxations of the defect with the wall at one place, in our DFT code, with starts or steps proposed by the learned potential PET-MAD, 8 runs (240 atoms): 145 to 386 s each on 16 vCPUs (AMD EPYC, AMD EPYC 9755, Intel Xeon).", "r²SCAN+rVV10 relaxations in our DFT code, where the defect's forms at the wall's places differed, from each other's (240 atoms): 101 s on 16 vCPUs (Intel Xeon).", "r²SCAN+rVV10 elastic bands of one step of the wall, in our DFT code, with starts or steps proposed by the learned potential PET-MAD, 5 runs (240 atoms): 925 to 1,803 s each on 16 vCPUs (AMD EPYC, AMD EPYC 9R45, Intel Xeon, Intel Xeon 6975P-C).", "r²SCAN+rVV10 single points in our DFT code, with a search for lower electronic states, 2 runs (240 atoms): 378 to 1,373 s each on 16 vCPUs (AMD EPYC, Intel Xeon).", "r²SCAN relaxation of the unit cell in our DFT code, with starts or steps proposed by the learned potential PET-MAD, and its Berry phases (4 atoms): 22 s on 8 vCPUs (AMD EPYC).", "r²SCAN single points in our DFT code, with a search for lower electronic states, 2 runs (240 atoms): 807 to 3,184 s each on 16 vCPUs (Intel Xeon).", "PBEsol relaxation of the unit cell in our DFT code, with starts or steps proposed by the learned potential PET-MAD, and its Berry phases (4 atoms): 20 s on 8 vCPUs (AMD EPYC).", "PBEsol single points in our DFT code, with a search for lower electronic states, 2 runs (240 atoms): 165 to 598 s each on 16 vCPUs (AMD EPYC, Intel Xeon).", "LDA relaxation of the unit cell in our DFT code, with starts or steps proposed by the learned potential PET-MAD, and its Berry phases (4 atoms): 17 s on 8 vCPUs (AMD EPYC).", "LDA single points in our DFT code, with a search for lower electronic states, 2 runs (240 atoms): 189 to 343 s each on 16 vCPUs (AMD EPYC, Intel Xeon).", "HSE06 relaxation of the unit cell in our DFT code, with starts or steps proposed by the learned potential PET-MAD (4 atoms): 19 s on 8 vCPUs (AMD EPYC).", "HSE06 single points in our DFT code, with a search for lower electronic states (240 atoms): 85 s on one H200.", "HSE06 single points in our DFT code, with a search for lower electronic states (240 atoms): 11,642 s on 16 vCPUs (Intel Xeon)."]}